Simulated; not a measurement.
{"series": "Fluorite oxides with 1 Sr on cation sites and 1 anion vacancy, in a cell of 32 formula units, as a (001) film at +2% strain", "what_changes": "the host", "about": "These values are gathered from the members' own records, and the series may have further members that aren't given here. A pair of members is compared in the methods that have both. The methods disagree on it if two put it in opposite orders, each by more than any stated margin, and it's otherwise too close to tell if one is within that margin. Signs are counted likewise. A percentage is null where the mean size is within the margin. Agreement between methods doesn't show that they're right.", "quantities": [{"quantity": "the monoclinic (P2₁/c) phase's energy over that of the polar phase in the film's named orientation, in meV per formula unit", "methods_and_checks": ["DFT, from structures that the learned potential PET-MAD proposed. Each semilocal functional has its own relaxations, and any other method is a single point on those of r²SCAN+rVV10. A film is a bulk cell, strained from its own composition's stress-free polar phase. This phase takes its lowest orientation on that plane in r²SCAN+rVV10, while the polar one that it's set against isn't turned. The other methods mostly keep that orientation, which needn't be their lowest. The nearest checks against measurements follow, for r²SCAN+rVV10. The tetragonal phase's energy over the monoclinic's at 0 K, against the heats of that change in hot HfO2 and ZrO2: 28% too high on 2 values (mark 30%); the change is 98% off. This missed our marks. Whether the dopants with which one lab found a high remanent polarisation (Y, La, Sr, Ba, Nd, Sm and Er) favour polar over monoclinic HfO2, at 6.25%, more than those with a low one (Al, Ga, In, Mg, Co and Ni): 42 of 42 pairs go the right way. This met our marks. The order within either group wasn't tested. Which way HfO2's phases move with more Y, Sr, Ba, Mg or Ce, against experiment: 5 of 6 go the right way. This met our marks. The wrong one is Mg's."], "members": [{"member": "Hf0.5Zr0.5O2", "r²SCAN+rVV10": -54.9, "r²SCAN": -71.2, "PBEsol": -71.1, "LDA": -60.1, "HSE06": -81.6}, {"member": "HfO2", "r²SCAN+rVV10": -60.8, "r²SCAN": -78.1, "PBEsol": -76.5, "LDA": -66.2, "HSE06": -78.3}, {"member": "ZrO2", "r²SCAN+rVV10": -50.5, "r²SCAN": -66.5, "PBEsol": -68.1, "LDA": -56.5, "HSE06": -84.8}], "agreement": {"margin": 2.0, "all methods": {"on_each_member's_sign": {"agree": 3, "disagree": 0}, "on_each_pair's_order": {"agree": 0, "disagree": 3}}, "r²SCAN against r²SCAN+rVV10": {"on_each_member's_sign": {"agree": 3, "disagree": 0}, "on_each_pair's_order": {"agree": 3, "disagree": 0}, "mean_difference": -16.5, "mean_absolute_difference_as_percent_of_the_mean_size": 29.8, "mean_absolute_difference_in_changes_between_members_as_percent_of_their_mean_size": 12.6}, "PBEsol against r²SCAN+rVV10": {"on_each_member's_sign": {"agree": 3, "disagree": 0}, "on_each_pair's_order": {"agree": 3, "disagree": 0}, "mean_difference": -16.5, "mean_absolute_difference_as_percent_of_the_mean_size": 29.8, "mean_absolute_difference_in_changes_between_members_as_percent_of_their_mean_size": 18.4}, "LDA against r²SCAN+rVV10": {"on_each_member's_sign": {"agree": 3, "disagree": 0}, "on_each_pair's_order": {"agree": 3, "disagree": 0}, "mean_difference": -5.53, "mean_absolute_difference_as_percent_of_the_mean_size": 10.0, "mean_absolute_difference_in_changes_between_members_as_percent_of_their_mean_size": 7.8}, "HSE06 against r²SCAN+rVV10": {"on_each_member's_sign": {"agree": 3, "disagree": 0}, "on_each_pair's_order": {"agree": 0, "disagree": 3}, "mean_difference": -26.2, "mean_absolute_difference_as_percent_of_the_mean_size": 47.2, "mean_absolute_difference_in_changes_between_members_as_percent_of_their_mean_size": 163.1}}}, {"quantity": "the best-oriented polar phase's energy over that of the polar phase in the film's named orientation, in meV per formula unit", "methods_and_checks": ["DFT, from structures that the learned potential PET-MAD proposed. Each semilocal functional has its own relaxations, and any other method is a single point on those of r²SCAN+rVV10. A film is a bulk cell, strained from its own composition's stress-free polar phase. This phase takes its lowest orientation on that plane in r²SCAN+rVV10, while the polar one that it's set against isn't turned. The other methods mostly keep that orientation, which needn't be their lowest. The nearest checks against measurements follow, for r²SCAN+rVV10. The tetragonal phase's energy over the monoclinic's at 0 K, against the heats of that change in hot HfO2 and ZrO2: 28% too high on 2 values (mark 30%); the change is 98% off. This missed our marks. Whether the dopants with which one lab found a high remanent polarisation (Y, La, Sr, Ba, Nd, Sm and Er) favour polar over monoclinic HfO2, at 6.25%, more than those with a low one (Al, Ga, In, Mg, Co and Ni): 42 of 42 pairs go the right way. This met our marks. The order within either group wasn't tested. Which way HfO2's phases move with more Y, Sr, Ba, Mg or Ce, against experiment: 5 of 6 go the right way. This met our marks. The wrong one is Mg's."], "members": [{"member": "Hf0.5Zr0.5O2", "r²SCAN+rVV10": -15.3, "r²SCAN": -15.0, "PBEsol": -14.1, "LDA": -14.1, "HSE06": -14.0}, {"member": "HfO2", "r²SCAN+rVV10": -16.1, "r²SCAN": -15.9, "PBEsol": -14.8, "LDA": -15.0, "HSE06": -11.8}, {"member": "ZrO2", "r²SCAN+rVV10": -14.5, "r²SCAN": -14.2, "PBEsol": -13.4, "LDA": -13.4, "HSE06": -15.0}], "agreement": {"margin": 2.0, "all methods": {"on_each_member's_sign": {"agree": 3, "disagree": 0}, "on_each_pair's_order": {"agree": 0, "disagree": 0, "too_close_to_tell": 3}}, "r²SCAN against r²SCAN+rVV10": {"on_each_member's_sign": {"agree": 3, "disagree": 0}, "on_each_pair's_order": {"agree": 0, "disagree": 0, "too_close_to_tell": 3}, "mean_difference": 0.267, "mean_absolute_difference_as_percent_of_the_mean_size": 1.7, "mean_absolute_difference_in_changes_between_members_as_percent_of_their_mean_size": null}, "PBEsol against r²SCAN+rVV10": {"on_each_member's_sign": {"agree": 3, "disagree": 0}, "on_each_pair's_order": {"agree": 0, "disagree": 0, "too_close_to_tell": 3}, "mean_difference": 1.2, "mean_absolute_difference_as_percent_of_the_mean_size": 7.8, "mean_absolute_difference_in_changes_between_members_as_percent_of_their_mean_size": null}, "LDA against r²SCAN+rVV10": {"on_each_member's_sign": {"agree": 3, "disagree": 0}, "on_each_pair's_order": {"agree": 0, "disagree": 0, "too_close_to_tell": 3}, "mean_difference": 1.13, "mean_absolute_difference_as_percent_of_the_mean_size": 7.4, "mean_absolute_difference_in_changes_between_members_as_percent_of_their_mean_size": null}, "HSE06 against r²SCAN+rVV10": {"on_each_member's_sign": {"agree": 3, "disagree": 0}, "on_each_pair's_order": {"agree": 0, "disagree": 0, "too_close_to_tell": 3}, "mean_difference": 1.7, "mean_absolute_difference_as_percent_of_the_mean_size": 13.3, "mean_absolute_difference_in_changes_between_members_as_percent_of_their_mean_size": null}}}, {"quantity": "the polar phase's gap, in eV", "methods_and_checks": ["DFT, from structures that the learned potential PET-MAD proposed. Each semilocal functional has its own relaxations, and any other method is a single point on those of r²SCAN+rVV10. A film is a bulk cell, strained from its own composition's stress-free polar phase. The gap counts a defect's level. The nearest checks against measurements follow. The HSE06 gap, against a film of Hf0.5Zr0.5O2: 6% too high on 1 value (mark 10%). This met our marks."], "members": [{"member": "Hf0.5Zr0.5O2", "r²SCAN+rVV10": 3.91, "r²SCAN": 4.0, "PBEsol": 3.5, "LDA": 3.43, "HSE06": 5.03}, {"member": "HfO2", "r²SCAN+rVV10": 4.01, "r²SCAN": 4.11, "PBEsol": 3.58, "LDA": 3.49, "HSE06": 5.14}, {"member": "ZrO2", "r²SCAN+rVV10": 3.88, "r²SCAN": 3.95, "PBEsol": 3.46, "LDA": 3.4, "HSE06": 4.99}], "agreement": {"margin": 0.03, "all methods": {"on_each_member's_sign": {"agree": 3, "disagree": 0}, "on_each_pair's_order": {"agree": 2, "disagree": 0, "too_close_to_tell": 1}}, "r²SCAN against r²SCAN+rVV10": {"on_each_member's_sign": {"agree": 3, "disagree": 0}, "on_each_pair's_order": {"agree": 2, "disagree": 0, "too_close_to_tell": 1}, "mean_difference": 0.0867, "mean_absolute_difference_as_percent_of_the_mean_size": 2.2, "mean_absolute_difference_in_changes_between_members_as_percent_of_their_mean_size": 23.1}, "PBEsol against r²SCAN+rVV10": {"on_each_member's_sign": {"agree": 3, "disagree": 0}, "on_each_pair's_order": {"agree": 2, "disagree": 0, "too_close_to_tell": 1}, "mean_difference": -0.42, "mean_absolute_difference_as_percent_of_the_mean_size": 10.7, "mean_absolute_difference_in_changes_between_members_as_percent_of_their_mean_size": 15.4}, "LDA against r²SCAN+rVV10": {"on_each_member's_sign": {"agree": 3, "disagree": 0}, "on_each_pair's_order": {"agree": 2, "disagree": 0, "too_close_to_tell": 1}, "mean_difference": -0.493, "mean_absolute_difference_as_percent_of_the_mean_size": 12.5, "mean_absolute_difference_in_changes_between_members_as_percent_of_their_mean_size": 30.8}, "HSE06 against r²SCAN+rVV10": {"on_each_member's_sign": {"agree": 3, "disagree": 0}, "on_each_pair's_order": {"agree": 2, "disagree": 0, "too_close_to_tell": 1}, "mean_difference": 1.12, "mean_absolute_difference_as_percent_of_the_mean_size": 28.5, "mean_absolute_difference_in_changes_between_members_as_percent_of_their_mean_size": 15.4}}}, {"quantity": "the barrier to uniform reversal by the tetragonal structure, in meV per formula unit", "methods_and_checks": ["DFT, from structures that the learned potential PET-MAD proposed. Each semilocal functional has its own relaxations, and any other method is a single point on those of r²SCAN+rVV10. A film is a bulk cell, strained from its own composition's stress-free polar phase. A barrier is its top over the starting state, so it leaves out the larger climb from any lower structure on the way. Barriers have no measured values. The nearest checks against measurements follow, for r²SCAN+rVV10. The steepest slope of a uniform reversal's energy against its polarisation, on the route where it's least, against the coercive fields along c of (111) HfO2 films with Ce, Y or Zr: 7.7 times as large on 5 values (mark 50%). This missed our marks. Films switch by nuclei and moving walls."], "members": [{"member": "Hf0.5Zr0.5O2", "note": "Its own record lists a doubt. In r²SCAN the band by the tetragonal structure settled on another way than in r²SCAN+rVV10, so its top (47.6 meV per formula unit) isn't counted as this route's barrier. In PBEsol the band by the tetragonal structure falls into another phase, and has its top between two forms of that, so its top (47.7 meV per formula unit) isn't counted as this route's barrier. In r²SCAN+rVV10 the band by the tetragonal structure turns sharply at its highest image, which thus wasn't climbing when the band ended. So that barrier is only that image's height, and may be no saddle's.", "r²SCAN+rVV10": 52.5, "LDA": 53.0, "HSE06": 51.0}, {"member": "HfO2", "note": "Its own record lists a doubt. In PBEsol the band by the tetragonal structure falls into another phase, and has its top between two forms of that, so its top (53.5 meV per formula unit) isn't counted as this route's barrier.", "r²SCAN+rVV10": 60.8, "r²SCAN": 52.7, "LDA": 63.5, "HSE06": 53.6}, {"member": "ZrO2", "note": "Its own record lists a doubt. In r²SCAN the band by the tetragonal structure settled on another way than in r²SCAN+rVV10, so its top (30.5 meV per formula unit) isn't counted as this route's barrier. In PBEsol the band by the tetragonal structure falls into another phase, and has its top between two forms of that, so its top (36.1 meV per formula unit) isn't counted as this route's barrier. In LDA the band by the tetragonal structure settled on another way than in r²SCAN+rVV10, so its top (36.0 meV per formula unit) isn't counted as this route's barrier.", "r²SCAN+rVV10": 35.5, "HSE06": 35.4}], "agreement": {"margin": 2.0, "all methods": {"on_each_member's_sign": {"agree": 3, "disagree": 0}, "on_each_pair's_order": {"agree": 3, "disagree": 0}}, "HSE06 against r²SCAN+rVV10": {"on_each_member's_sign": {"agree": 3, "disagree": 0}, "on_each_pair's_order": {"agree": 3, "disagree": 0}, "mean_difference": -2.93, "mean_absolute_difference_as_percent_of_the_mean_size": 5.9, "mean_absolute_difference_in_changes_between_members_as_percent_of_their_mean_size": 28.1}, "LDA against r²SCAN+rVV10": {"on_each_member's_sign": {"agree": 2, "disagree": 0}, "on_each_pair's_order": {"agree": 1, "disagree": 0}, "mean_difference": 1.6, "mean_absolute_difference_as_percent_of_the_mean_size": 2.8, "mean_absolute_difference_in_changes_between_members_as_percent_of_their_mean_size": 26.5}}}, {"quantity": "the barrier to uniform reversal across the cation planes, in meV per formula unit", "methods_and_checks": ["DFT, from structures that the learned potential PET-MAD proposed. Each semilocal functional has its own relaxations, and any other method is a single point on those of r²SCAN+rVV10. A film is a bulk cell, strained from its own composition's stress-free polar phase. A barrier is its top over the starting state, so it leaves out the larger climb from any lower structure on the way. Barriers have no measured values. The nearest checks against measurements follow, for r²SCAN+rVV10. The steepest slope of a uniform reversal's energy against its polarisation, on the route where it's least, against the coercive fields along c of (111) HfO2 films with Ce, Y or Zr: 7.7 times as large on 5 values (mark 50%). This missed our marks. Films switch by nuclei and moving walls."], "members": [{"member": "Hf0.5Zr0.5O2", "r²SCAN+rVV10": 150.8, "r²SCAN": 168.7, "PBEsol": 152.1, "LDA": 141.4, "HSE06": 186.4}, {"member": "HfO2", "r²SCAN+rVV10": 164.9, "r²SCAN": 183.4, "PBEsol": 165.8, "LDA": 155.0, "HSE06": 199.7}, {"member": "ZrO2", "r²SCAN+rVV10": 135.4, "r²SCAN": 153.2, "PBEsol": 138.2, "LDA": 126.7, "HSE06": 174.5}], "agreement": {"margin": 2.0, "all methods": {"on_each_member's_sign": {"agree": 3, "disagree": 0}, "on_each_pair's_order": {"agree": 3, "disagree": 0}}, "r²SCAN against r²SCAN+rVV10": {"on_each_member's_sign": {"agree": 3, "disagree": 0}, "on_each_pair's_order": {"agree": 3, "disagree": 0}, "mean_difference": 18.1, "mean_absolute_difference_as_percent_of_the_mean_size": 12.0, "mean_absolute_difference_in_changes_between_members_as_percent_of_their_mean_size": 2.4}, "PBEsol against r²SCAN+rVV10": {"on_each_member's_sign": {"agree": 3, "disagree": 0}, "on_each_pair's_order": {"agree": 3, "disagree": 0}, "mean_difference": 1.67, "mean_absolute_difference_as_percent_of_the_mean_size": 1.1, "mean_absolute_difference_in_changes_between_members_as_percent_of_their_mean_size": 6.4}, "LDA against r²SCAN+rVV10": {"on_each_member's_sign": {"agree": 3, "disagree": 0}, "on_each_pair's_order": {"agree": 3, "disagree": 0}, "mean_difference": -9.33, "mean_absolute_difference_as_percent_of_the_mean_size": 6.2, "mean_absolute_difference_in_changes_between_members_as_percent_of_their_mean_size": 4.1}, "HSE06 against r²SCAN+rVV10": {"on_each_member's_sign": {"agree": 3, "disagree": 0}, "on_each_pair's_order": {"agree": 3, "disagree": 0}, "mean_difference": 36.5, "mean_absolute_difference_as_percent_of_the_mean_size": 24.3, "mean_absolute_difference_in_changes_between_members_as_percent_of_their_mean_size": 14.6}}}, {"quantity": "the barrier on the lowest free path found, in meV per formula unit", "methods_and_checks": ["DFT, from structures that the learned potential PET-MAD proposed. Each semilocal functional has its own relaxations, and any other method is a single point on those of r²SCAN+rVV10. A film is a bulk cell, strained from its own composition's stress-free polar phase. A barrier is its top over the starting state, so it leaves out the larger climb from any lower structure on the way. On a free path the rows of atoms needn't reverse in step, so its barrier depends on the cell's size. The main method is r²SCAN+rVV10. The other methods have only the saddle that is highest in the main one. Barriers have no measured values. The nearest checks against measurements follow, for r²SCAN+rVV10. The steepest slope of a uniform reversal's energy against its polarisation, on the route where it's least, against the coercive fields along c of (111) HfO2 films with Ce, Y or Zr: 7.7 times as large on 5 values (mark 50%). This missed our marks. Films switch by nuclei and moving walls."], "members": [{"member": "Hf0.5Zr0.5O2", "note": "Its rows are in step at its top. Its own record lists a doubt. In PET-MAD the free path passes through a structure 53 meV per formula unit below both polar states. The barrier that is given counts from the start, and the climb out of that structure is larger. On the free path HSE06 has only a point at the r²SCAN+rVV10 top, and is much lower there. Its own top may lie elsewhere on that path and be higher.", "r²SCAN+rVV10": 18.2, "r²SCAN": 12.1, "PBEsol": 15.6, "LDA": 23.8, "HSE06": 9.3}, {"member": "HfO2", "note": "Its rows are in step at its top. Its own record lists a doubt. In PET-MAD the free path passes through a structure 63 meV per formula unit below both polar states. The barrier that is given counts from the start, and the climb out of that structure is larger. On the free path HSE06 has only a point at the r²SCAN+rVV10 top, and is much lower there. Its own top may lie elsewhere on that path and be higher.", "r²SCAN+rVV10": 19.7, "r²SCAN": 13.4, "PBEsol": 16.9, "LDA": 25.4, "HSE06": 13.4}, {"member": "ZrO2", "note": "Its rows are in step at its top. Its own record lists a doubt. In PET-MAD the free path passes through a structure 46 meV per formula unit below both polar states. The barrier that is given counts from the start, and the climb out of that structure is larger. The structure found as the free path's top lies no higher than an end of its path in HSE06 (9.0 meV per formula unit), so it's no top there, and isn't given as a barrier.", "r²SCAN+rVV10": 19.6, "r²SCAN": 14.0, "PBEsol": 17.1, "LDA": 24.8}], "agreement": {"margin": 2.0, "all methods": {"on_each_member's_sign": {"agree": 3, "disagree": 0}, "on_each_pair's_order": {"agree": 0, "disagree": 0, "too_close_to_tell": 3}}, "r²SCAN against r²SCAN+rVV10": {"on_each_member's_sign": {"agree": 3, "disagree": 0}, "on_each_pair's_order": {"agree": 0, "disagree": 0, "too_close_to_tell": 3}, "mean_difference": -6.0, "mean_absolute_difference_as_percent_of_the_mean_size": 31.3, "mean_absolute_difference_in_changes_between_members_as_percent_of_their_mean_size": null}, "PBEsol against r²SCAN+rVV10": {"on_each_member's_sign": {"agree": 3, "disagree": 0}, "on_each_pair's_order": {"agree": 0, "disagree": 0, "too_close_to_tell": 3}, "mean_difference": -2.63, "mean_absolute_difference_as_percent_of_the_mean_size": 13.7, "mean_absolute_difference_in_changes_between_members_as_percent_of_their_mean_size": null}, "LDA against r²SCAN+rVV10": {"on_each_member's_sign": {"agree": 3, "disagree": 0}, "on_each_pair's_order": {"agree": 0, "disagree": 0, "too_close_to_tell": 3}, "mean_difference": 5.5, "mean_absolute_difference_as_percent_of_the_mean_size": 28.7, "mean_absolute_difference_in_changes_between_members_as_percent_of_their_mean_size": null}, "HSE06 against r²SCAN+rVV10": {"on_each_member's_sign": {"agree": 2, "disagree": 0}, "on_each_pair's_order": {"agree": 0, "disagree": 0, "too_close_to_tell": 1}, "mean_difference": -7.6, "mean_absolute_difference_as_percent_of_the_mean_size": 40.1, "mean_absolute_difference_in_changes_between_members_as_percent_of_their_mean_size": null}}}, {"quantity": "the polarisation that reverses by the tetragonal structure, in μC/cm²", "methods_and_checks": ["DFT, from structures that the learned potential PET-MAD proposed. Each semilocal functional has its own relaxations, and any other method is a single point on those of r²SCAN+rVV10. A film is a bulk cell, strained from its own composition's stress-free polar phase. The nearest checks against measurements follow, for r²SCAN+rVV10. The polarisation by the tetragonal route, against spontaneous ones inferred from Y-doped HfO2 films: 12% off on 3 values (mark 20%). This met our marks. That polarisation, against √3 times the remanent one of (111) HfO2 films with Ce, Y or Zr: 2.1 times as large on 5 values (mark 20%); the changes are 46% off; 2 of 2 go the right way. This missed our marks. A remanent value counts only the part of a film that is polar and switches."], "members": [{"member": "Hf0.5Zr0.5O2", "r²SCAN+rVV10": 41.4, "r²SCAN": 38.5, "PBEsol": 42.3, "LDA": 45.7}, {"member": "HfO2", "r²SCAN+rVV10": 42.0, "r²SCAN": 39.2, "PBEsol": 42.6, "LDA": 46.2}, {"member": "ZrO2", "r²SCAN+rVV10": 40.7, "r²SCAN": 37.7, "PBEsol": 41.8, "LDA": 45.2}], "agreement": {"margin": 0.3, "all methods": {"on_each_member's_sign": {"agree": 3, "disagree": 0}, "on_each_pair's_order": {"agree": 2, "disagree": 0, "too_close_to_tell": 1}}, "r²SCAN against r²SCAN+rVV10": {"on_each_member's_sign": {"agree": 3, "disagree": 0}, "on_each_pair's_order": {"agree": 3, "disagree": 0}, "mean_difference": -2.9, "mean_absolute_difference_as_percent_of_the_mean_size": 7.0, "mean_absolute_difference_in_changes_between_members_as_percent_of_their_mean_size": 15.4}, "PBEsol against r²SCAN+rVV10": {"on_each_member's_sign": {"agree": 3, "disagree": 0}, "on_each_pair's_order": {"agree": 2, "disagree": 0, "too_close_to_tell": 1}, "mean_difference": 0.867, "mean_absolute_difference_as_percent_of_the_mean_size": 2.1, "mean_absolute_difference_in_changes_between_members_as_percent_of_their_mean_size": 38.5}, "LDA against r²SCAN+rVV10": {"on_each_member's_sign": {"agree": 3, "disagree": 0}, "on_each_pair's_order": {"agree": 3, "disagree": 0}, "mean_difference": 4.33, "mean_absolute_difference_as_percent_of_the_mean_size": 10.5, "mean_absolute_difference_in_changes_between_members_as_percent_of_their_mean_size": 23.1}}}, {"quantity": "the polarisation that reverses across the cation planes, in μC/cm²", "methods_and_checks": ["DFT, from structures that the learned potential PET-MAD proposed. Each semilocal functional has its own relaxations, and any other method is a single point on those of r²SCAN+rVV10. A film is a bulk cell, strained from its own composition's stress-free polar phase. The nearest checks against measurements follow, for r²SCAN+rVV10. The polarisation by the tetragonal route, against spontaneous ones inferred from Y-doped HfO2 films: 12% off on 3 values (mark 20%). This met our marks. That polarisation, against √3 times the remanent one of (111) HfO2 films with Ce, Y or Zr: 2.1 times as large on 5 values (mark 20%); the changes are 46% off; 2 of 2 go the right way. This missed our marks. A remanent value counts only the part of a film that is polar and switches."], "members": [{"member": "Hf0.5Zr0.5O2", "r²SCAN+rVV10": 68.2, "r²SCAN": 70.4, "PBEsol": 67.9, "LDA": 66.2}, {"member": "HfO2", "r²SCAN+rVV10": 68.9, "r²SCAN": 71.2, "PBEsol": 68.6, "LDA": 66.8}, {"member": "ZrO2", "r²SCAN+rVV10": 68.0, "r²SCAN": 70.4, "PBEsol": 67.7, "LDA": 65.9}], "agreement": {"margin": 0.3, "all methods": {"on_each_member's_sign": {"agree": 3, "disagree": 0}, "on_each_pair's_order": {"agree": 2, "disagree": 0, "too_close_to_tell": 1}}, "r²SCAN against r²SCAN+rVV10": {"on_each_member's_sign": {"agree": 3, "disagree": 0}, "on_each_pair's_order": {"agree": 2, "disagree": 0, "too_close_to_tell": 1}, "mean_difference": 2.3, "mean_absolute_difference_as_percent_of_the_mean_size": 3.4, "mean_absolute_difference_in_changes_between_members_as_percent_of_their_mean_size": 22.2}, "PBEsol against r²SCAN+rVV10": {"on_each_member's_sign": {"agree": 3, "disagree": 0}, "on_each_pair's_order": {"agree": 2, "disagree": 0, "too_close_to_tell": 1}, "mean_difference": -0.3, "mean_absolute_difference_as_percent_of_the_mean_size": 0.4, "mean_absolute_difference_in_changes_between_members_as_percent_of_their_mean_size": 0.0}, "LDA against r²SCAN+rVV10": {"on_each_member's_sign": {"agree": 3, "disagree": 0}, "on_each_pair's_order": {"agree": 2, "disagree": 0, "too_close_to_tell": 1}, "mean_difference": -2.07, "mean_absolute_difference_as_percent_of_the_mean_size": 3.0, "mean_absolute_difference_in_changes_between_members_as_percent_of_their_mean_size": 11.1}}}]}